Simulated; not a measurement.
{"formula": "NaUO2(BO3)", "space_group": "Pbcm", "property": "surface energy and band edges", "of": {"face": "(1 0 1)", "termination": "2 O (out of NaO3), with O (out of OB) at 0.14 Å, B (out of OB) at 0.57 Å, NaO (out of NaO3) at 0.83 Å and U at 1.03 Å beneath it as cut"}, "method": {"name": "r²SCAN on a slab, with HSE06 for the band edges that are marked so", "program": "dft", "known_error": "In our tests on ten faces, ionisation energies were on average 0.4 eV off in HSE06 and 0.8 in r²SCAN, and up to 1.1 and 1.7 too low (MgO), and seven faces' affinities 0.3 and 0.4 eV off on average, and up to 0.9 and 1.2; the surface energy is untested."}, "notes": ["The cut isn't flat, but goes round some atoms.", "The cut breaks 10.4 Na–O (2.38 to 2.82 Å) and 4.2 U–O (2.31 Å) bonds per nm², for the two new faces together.", "The slab is bare and stoichiometric. A learned potential (PET-OMat) chose its cut and starting positions, from which r²SCAN relaxed it, with its middle held. A reconstruction may have been missed.", "The remaining notes are on the crystal's structure and ground state.", "Where empty 5f levels set the gap, that in r²SCAN can be far narrower than a hybrid functional's, and we haven't tested it against measurement.", "With spin–orbit coupling a gap in r²SCAN is usually too narrow, so it needn't be nearer the real one than the gap without."], "structure": {"cell": {"a": 5.819, "b": 10.651, "c": 6.869}, "sites": [["Na", "4c", 0.1064, 0.25, 0], ["U", "4d", 0.4, 0.5662, 0.25], ["B", "4d", 0.2964, 0.8513, 0.25], ["O", "4d", 0.16, 0.4576, 0.25], ["O", "4d", 0.1773, 0.741, 0.25], ["O", "4d", 0.3525, 0.1724, 0.25], ["O", "8e", 0.3666, 0.5887, 0.5826]], "relaxed_in": "r²SCAN", "starting_structure": "a measured one from the Crystallography Open Database", "slab": {"atoms": 160, "thickness_A": 22.2, "surface_cell": {"a": 9.0, "b": 10.65, "gamma": 90.0}}}, "values": {"surface_energy_J_per_m2": 0.59, "ionisation_energy_eV": 7.25, "electron_affinity_eV": 4.97, "ionisation_energy_hse06_eV": 8.01, "electron_affinity_hse06_eV": 4.1, "gap_at_face_eV": 2.28, "tensile_surface_stress_averaged_over_directions_N_per_m": 0.2, "outer_atoms_move_out_from_slab_middle_A": {"O": -0.03}}, "ground_state": {"method": "r²SCAN", "program": "dft", "energy_above_hull_meV_per_atom": 0, "magnetic_order": "none"}, "notes_on_the_results": {"notes": ["The band edges in HSE06 rest on its gap for the crystal, of 3.92 eV. Spin–orbit coupling, which is left out, may narrow this gap, as it does those of UO₃'s forms by 0.4 to 1.0 eV (Wei et al., 2025). Without it, HSE06's gaps for four of those are 0.3 to 1.3 eV wider than the measured ones. A uranyl group also absorbs light from about 2.5 eV (Skrodzki et al., 2018, Sci. Rep. 8, 11629), by an excitation within the group, which a band gap leaves out.", "The values leave out spin–orbit coupling, which takes the crystal's gap from 2.28 to 2.10 eV, and can move both band edges."]}, "run_times": {"this_property": ["The learned potential PET-OMat, first guess at the structure, which DFT may not use (32 atoms): 15 s on 4 vCPUs (Intel Xeon).", "The learned potential PET-OMat, screening and relaxations of candidate slabs, 4 runs: from 3.7 min (at most 128 atoms, 1 face) to 25 min (at most 128 atoms, 14 faces) on 16 vCPUs, summing to 40 min.", "r²SCAN relaxation in a fixed cell, 6 runs (cell with vacuum): from 10 s (32 atoms, 9 k-points, 6 steps) to 2.1 min (160 atoms, 4 k-points, 7 steps) on 16 vCPUs (AMD EPYC), summing to 4.3 min.", "r²SCAN single point, 6 runs (cell with vacuum): from 16 s (64 atoms, 6 k-points) to 92 s (160 atoms, 6 k-points) on 16 vCPUs (AMD EPYC), summing to 3.4 min.", "r²SCAN single point, 6 runs: from 18 s (32 atoms, 36 k-points) to 42 s (64 atoms, 4 k-points, cell with vacuum) on 4 vCPUs, summing to 2.6 min.", "r²SCAN single point with band energies, 3 runs (cell with vacuum): from 36 s (64 atoms, 12 k-points, bands at 22 k-points) to 3.0 min (160 atoms, 6 k-points, bands at 14 k-points) on 16 vCPUs (AMD EPYC), summing to 4.5 min.", "r²SCAN single point with band energies, 2 runs (32 atoms, bands at 1 k-point): 17 s (18 k-points) and 19 s (24 k-points) on 4 vCPUs (AMD EPYC).", "HSE06 single point, 3 runs: from 1.8 min (32 atoms, 24 k-points) to 12 min (64 atoms, 4 k-points, cell with vacuum) on 16 vCPUs (AMD EPYC), summing to 18 min.", "HSE06 single point (96 atoms, 4 k-points, cell with vacuum): 37 min on 32 vCPUs (Intel Xeon).", "Together these used 39 vCPU-hours.", "These runs were for 3 cuts of its faces together."]}}